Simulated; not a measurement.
{"formula": "Gd2W3O12", "space_group": "Pbcn", "property": "relaxed structure and formation energy", "method": {"name": "r²SCAN", "program": "dft", "known_error": "On oxides and halides in our tests, it missed measured formation enthalpies by 0.07 eV per atom and volumes by 1% on average. Its competing phases and elements may have used any of our builds. Put on one zero, their energies agreed within 0.13 meV per atom in nine of ten, but about one magnetic run in fifty ended in another state."}, "notes": ["The values with spin–orbit coupling rest on a further run, with no atom moved and the spins started along c. All the others leave it out.", "The hull is built from a list of measured and predicted phases of these elements, in the same method. Most of those were relaxed by a learned potential and then loosely by DFT, which in a few left the potential's cell as it was.", "In our tests the cohesive energies of 22 transition metals missed by 0.4 eV per atom on average, and a compound carries its elements' errors in proportion.", "A label such as W1 counts that element's sites, in the structure's order.", "The formation energy is relative to ferromagnetic hcp Gd, bcc W and O₂ molecules.", "In a wide-gap oxide of Ti, V, Nb, Ta, Mo or W, the gap in r²SCAN is typically 0 to 15% below the measured edge of absorption, by our tests.", "r²SCAN can choose the wrong magnetic order, or give one to a crystal that really has none."], "caution": "Some of these results are doubtful; see the notes after them.", "values": {"formation_energy_eV_per_atom": -2.805, "energy_above_hull_meV_per_atom": 32, "cohesive_energy_eV_per_atom": 6.69, "band_gap_eV": 5.1, "gap_is_direct": false, "least_direct_gap_eV": 5.13, "density_g_per_cm3": 4.73, "volume_Å3_per_atom": 21.84, "magnetic_order": "antiferromagnetic", "kind_of_order_is_decided_in_this_method": false, "net_moment_μB_per_formula_unit": 0.0, "formation_energy_with_spin_orbit_eV_per_atom": -2.795, "band_gap_with_spin_orbit_eV": 5.06, "dimensions_of_bonding": 3, "is_polar": false, "nearest_neighbours_Å": {"W–O": 1.77, "Gd–O": 2.27}, "neighbours": {"Gd": "6 O at 2.27 to 2.31 Å [GdO₆ octahedron, angles 86 to 97°]", "W1 and W2": "4 O at 1.77 to 1.78 Å [WO₄ tetrahedron]", "O1, O2, O3, O4, O5 and O6": "1 W at 1.77 to 1.78 Å and 1 Gd at 2.27 to 2.31 Å"}, "shortest_distances_of_other_pairs_Å": {"Gd–W": 3.92}, "lowest_mixture_of_other_formulas": [{"formula": "Gd2W2O9", "space_group": "P2_1/c", "share_of_atoms": 0.765, "formation_energy_eV_per_atom": -2.979, "structure_is_from": "the Materials Project"}, {"formula": "WO3", "space_group": "Pbcn", "share_of_atoms": 0.235, "formation_energy_eV_per_atom": -2.313, "structure_is_from": "the Materials Project"}], "energy_above_that_mixture_meV_per_atom": 17}, "measured": ["Measured on Gd2(WO4)3 (C2/c): density 7470 kg/m³.", "Measured on Gd2(WO4)3 (C2/c): density 7470 kg/m³, or 7.47 g/cm³.", "Measured on Gd2(WO4)3 (C2/c): formation enthalpy -4607 kJ/mol (298 K)."], "structure": {"cell": {"a": 14.229, "b": 10.164, "c": 10.267}, "sites": [["Gd", "8d", 0.1178, 0.2492, 0.0312], ["W", "4c", 0, 0.9749, 0.25], ["W", "8d", 0.1425, 0.3905, 0.3851], ["O", "8d", 0.0343, 0.3191, 0.4329], ["O", "8d", 0.0611, 0.1256, 0.8631], ["O", "8d", 0.0818, 0.0762, 0.1665], ["O", "8d", 0.1384, 0.4371, 0.9127], ["O", "8d", 0.1607, 0.3601, 0.2167], ["O", "8d", 0.2353, 0.32, 0.4775]], "relaxed_in": "r²SCAN", "before_relaxation": {"source": "a calculated one from the Materials Project", "space_group": "P2_1/c", "cell": {"a": 10.257, "b": 10.371, "c": 17.514, "beta": 125.45}, "sites": [["Gd", "4e", 0.1334, 0.0294, 0.3814], ["Gd", "4e", 0.3622, 0.0337, 0.1181], ["W", "4e", 0.0259, 0.7488, 0.9999], ["W", "4e", 0.2534, 0.1196, 0.8567], ["W", "4e", 0.4647, 0.6201, 0.8573], ["O", "4e", 0.0039, 0.6571, 0.08], ["O", "4e", 0.0855, 0.6427, 0.9432], ["O", "4e", 0.0896, 0.0226, 0.7644], ["O", "4e", 0.1635, 0.1764, 0.088], ["O", "4e", 0.1763, 0.6274, 0.5644], ["O", "4e", 0.2009, 0.2107, 0.3338], ["O", "4e", 0.2881, 0.0781, 0.9675], ["O", "4e", 0.3002, 0.5989, 0.8678], ["O", "4e", 0.3504, 0.074, 0.5338], ["O", "4e", 0.4335, 0.0899, 0.8628], ["O", "4e", 0.4328, 0.5191, 0.7635], ["O", "4e", 0.475, 0.712, 0.3324]]}}, "notes_on_the_results": {"notes": ["DFT reaches this structure both by itself and after a learned potential has taken the relaxation's first steps. No distortion of lower symmetry was looked for, except any that an order of spins or orbitals brings, so the crystal may be unstable against one.", "The lowest orders that were compared lie within 1 meV per magnetic atom of each other, so in this method the crystal would order only below about 10 K, if at all, unless other pairs of spins couple more strongly.", "The crystal's relaxation began in space group P2_1/c with 68 atoms in the primitive cell, and ended within 0.03 Å of the higher symmetry of space group Pbcn.", "Through its 6 O, Gd shares corners with 6 W. Through its 4 O, each W shares corners with 4 Gd.", "The crystal lies 32 meV per atom above another structure of this formula, one from the Materials Project in space group C2/c. That structure has a formation energy of −2.836 eV per atom and 13.9 Å³ per atom, and is listed with 34 atoms in its primitive cell. On its own mesh of k-points, that structure's gap is 4.2 eV in r²SCAN (a full calculation may find another magnetic order, and a gap that differs by about 1 eV).", "The magnetic order is undecided, since the lowest states are too close to rank with confidence.", "The band gap is indirect, from Γ to the zone-boundary point k = (0, 0.5, 0). The least direct gap lies at the zone-boundary point k = (0, 0.5, 0). Here k is in the reciprocal axes of the conventional cell."]}, "run_times": {"relaxation_and_ground_state": ["The learned potential PET-OMat, first guess at the structure, which DFT may not use (68 atoms): 13 s on 4 vCPUs (Intel Xeon).", "r²SCAN single point, 2 runs (68 atoms, 8 k-points, spin-polarised): 4 s each on one H100 GPU.", "r²SCAN single point (68 atoms, 8 k-points, spin-polarised, light settings): 50 s on 4 vCPUs (AMD EPYC 9R45).", "r²SCAN single point (136 atoms, 4 k-points, spin-polarised, light settings): 69 s on 16 vCPUs (AMD EPYC).", "r²SCAN relaxation, 3 runs (68 atoms, spin-polarised): from 6 s (4 k-points, 6 steps) to 7 s (8 k-points, 8 steps) on one H100 GPU, summing to 19 s.", "r²SCAN single point, 29 runs (68 atoms, spin-polarised): from 22 s (8 k-points, light settings) to 3.4 min (36 k-points) on 16 vCPUs (AMD EPYC), summing to 19 min.", "r²SCAN relaxation, 3 runs (68 atoms, spin-polarised): from 87 s (8 k-points, 5 steps) to 2.2 min (36 k-points, 2 steps) on 16 vCPUs (AMD EPYC), summing to 5.6 min.", "r²SCAN single point with band energies, 4 runs (68 atoms, spin-polarised): from 48 s (4 k-points, bands at 11 k-points) to 5.2 min (36 k-points, bands at 38 k-points) on 16 vCPUs (AMD EPYC), summing to 15 min.", "r²SCAN+SOC single point with band energies (68 atoms, 4 k-points, bands at 11 k-points): 4.1 min on 16 vCPUs (AMD EPYC).", "Together these used 12 vCPU-hours and 27 s of an H100."]}}